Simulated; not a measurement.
{"formula": "BaCuAs", "space_group": "P6_3/mmc", "property": "band gap", "method": {"name": "HSE06, without phonons or spin–orbit coupling, but for the values that name the coupling", "program": "dft", "known_error": "In our tests on 80 compounds of Cu or Ag, HSE06 missed the measured gap by 0.35 eV on average, and was usually too narrow."}, "notes": ["The change that spin–orbit coupling makes to the gap is from HSE06 made self-consistent with it."], "values": {"band_gap_eV": 0.16, "gap_type": "indirect", "valence_top_at": "Γ", "conduction_bottom_at": "M", "least_direct_gap_eV": 0.73, "least_direct_gap_at": "Γ", "band_gap_with_spin_orbit_eV": 0.11, "least_direct_gap_with_spin_orbit_eV": 0.68}, "structure": {"cell": {"a": 4.315, "c": 9.191}, "sites": [["Ba", "2a", 0, 0, 0], ["Cu", "2c", "1/3", "2/3", 0.25], ["As", "2d", "1/3", "2/3", 0.75]], "relaxed_in": "r²SCAN+rVV10", "starting_structure": "a calculated one from the Materials Project"}, "ground_state": {"method": "r²SCAN+rVV10", "program": "dft", "energy_above_hull_meV_per_atom": 0, "band_gap_eV": 0.0, "magnetic_order": "none"}, "run_times": {"this_property": ["HSE06 single point with band energies, 2 runs (6 atoms, 147 k-points): 30 s (bands at 3 k-points) and 51 s (bands at 1 k-point) on 16 vCPUs.", "r²SCAN+SOC single point with band energies (6 atoms, 256 k-points, with a search for the band edges): 28 s on 16 vCPUs (AMD EPYC).", "HSE06+SOC single point with band energies, 2 runs (6 atoms, 147 k-points): 2.2 min (bands at 1 k-point) and 12 min (bands at 3 k-points) on 16 vCPUs (AMD EPYC).", "r²SCAN single point, 2 runs (6 atoms): 8 s (81 k-points) and 20 s (864 k-points) on 4 vCPUs (Intel Xeon).", "r²SCAN single point with band energies, 2 runs (6 atoms, 405 k-points): 12 s (bands at 8 k-points) and 25 s (bands at 128 k-points) on 4 vCPUs (Intel Xeon).", "r²SCAN single point with band energies (6 atoms, 405 k-points, bands at 380 k-points): 6 s on 16 vCPUs (AMD EPYC).", "Together these used 4.3 vCPU-hours."]}}